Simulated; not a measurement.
{"material": "amorphous Si₅₀P₂₀Ti₁₆B₁₄ oxide", "family": "silicate glasses and oxynitrides", "design": {"base": "Si", "second": "P", "second_percent": 20, "third": "Ti", "third_percent": 16, "fourth": "B", "fourth_percent": 14, "nitrogen": 0}, "nominal_atomic_percent": {"B": 4.62, "O": 67.0, "P": 6.6, "Si": 16.5, "Ti": 5.28}, "method": "One cell of this glass, which learned potentials quenched from the melt and DFT then relaxed. One cell's values scatter about the glass's. Springs kept the hot anions from pairing. So fast a quench leaves more disorder than a real glass has, and the composition may really crystallise or unmix. VASP then calculated the cells in r²SCAN+rVV10 at one k-point, without spin. A cell counts as relaxed if no force is over 0.15 eV/Å. A learned potential proposes how the ions follow a strain or a field, and directions in which it slides are pinned. That can leave one cell's modulus a fifth too high. The moduli are Voigt's averages, an upper bound. Neighbours are counted within 1.32 times the cation's usual distance to its three nearest anions, and their means are over the cations. The mean bond length averages each kind of bond's median. The formation energy is from the elements' crystals and molecules, whose runs had their own cutoff and k-meshes, with no correction. The electrons' responses are plain r²SCAN's. The spectrum is of independent electrons on a finer mesh, with the empty bands raised by HSE06's shift. Tauc's line is fitted where α is 30,000 to 200,000 per cm, and no gap is given where it ends well below the cells' lowest transitions. The index is at 633 nm, from ε∞ in a finite field, with that spectrum's dispersion.", "check_against_measurements": {"summary": "Against measurements on dense films and bulk glasses of oxides and oxynitrides, this method's mean error, and its root-mean-square error in a change, were: density 1% low and 5% (45 cases); Young's modulus 18% low and 21% (29 cases); index 1% high and 3% (34 cases); dielectric constant κ 3% low and 37% (76 cases); Tauc gap 13% low and 23% (31 cases, and 1 with no value). Over amorphous materials of all sorts, they were 1% high and 2% for 50 bond lengths, and 1% high and 13% for 53 coordination numbers. No formation energy or thermal conductivity was compared.", "properties": {"density": {"bar": "met", "least_change_taken_as_resolved": "12%"}, "Young's modulus": {"bar": "missed, with an error in a change of 21% (23% among films), against a bar of 11% and 64% for predicting no change", "least_change_taken_as_resolved": "26%"}, "refractive index": {"bar": "missed, with an error in a change of 4.1% among films, against a bar of 3.5% and 19% for predicting no change", "least_change_taken_as_resolved": "7%"}, "dielectric constant κ": {"bar": "missed, with an error in a change of 37% (45% among films), against a bar of 15% and 90% for predicting no change", "least_change_taken_as_resolved": "57%"}, "Tauc gap": {"bar": "missed, with an error in a change of 23%, against a bar of 9% and 39% for predicting no change", "least_change_taken_as_resolved": "26%"}, "mean bond length": {"bar": "missed, with an error in a change of 2.7% among films, against a bar of 2% and 22% for predicting no change", "least_change_taken_as_resolved": "4%"}, "mean coordination number": {"bar": "missed, with an error in a change of 13% (15% among films), against a bar of 10% and 69% for predicting no change", "least_change_taken_as_resolved": "17%"}}}, "atoms_in_the_cell": {"B": 4, "O": 65, "P": 6, "Si": 16, "Ti": 6}, "density_g_per_cm3": 2.598, "youngs_modulus_gpa": 57.539, "mean_coordination": 3.969, "mean_bond_length_angstrom": 1.634, "formation_energy_ev_per_atom": -2.82, "bulk_modulus_gpa": 40.842, "shear_modulus_gpa": 22.739, "failures": [], "structure_from_the_learned_potential": {"cubic_cell_side_angstrom": 10.829, "positions_angstrom": {"B": [[3.051, 9.842, 9.637], [7.449, 10.588, 6.778], [5.186, 10.74, 9.846], [9.266, 4.099, 4.396]], "O": [[10.037, 7.238, 5.778], [10.558, 2.102, 6.982], [3.532, 8.647, 9.146], [3.867, 0.135, 9.536], [2.984, 10.715, 3.412], [1.379, 7.551, 1.208], [0.38, 7.411, 3.519], [10.196, 10.13, 4.959], [5.878, 9.8, 9.118], [8.996, 4.036, 3.013], [5.488, 2.56, 6.985], [6.207, 0.272, 2.783], [7.726, 1.045, 7.137], [7.942, 7.013, 1.854], [1.312, 6.955, 9.49], [6.469, 2.025, 9.248], [2.676, 8.132, 3.157], [1.358, 8.712, 5.778], [1.635, 0.542, 5.692], [5.672, 7.366, 3.143], [4.429, 9.495, 1.799], [5.655, 0.427, 0.209], [7.787, 3.651, 7.622], [8.043, 6.297, 7.348], [10.166, 4.671, 7.172], [1.866, 9.973, 10.281], [6.736, 5.131, 2.867], [6.358, 10.411, 5.967], [7.764, 4.219, 0.73], [4.469, 4.137, 5.387], [1.751, 6.172, 5.291], [2.37, 1.424, 0.71], [10.471, 3.638, 4.799], [0.555, 1.303, 3.355], [1.211, 1.304, 9.092], [4.63, 2.905, 0.75], [2.18, 4.016, 0.986], [1.618, 4.412, 9.45], [0.076, 10.368, 7.497], [6.169, 2.293, 4.657], [9.032, 9.736, 2.285], [5.731, 7.127, 9.251], [9.456, 1.159, 9.104], [6.74, 9.035, 0.964], [5.706, 6.278, 0.916], [6.899, 2.731, 2.355], [8.356, 4.629, 5.255], [1.744, 3.666, 6.339], [8.207, 9.502, 7.162], [3.039, 5.766, 7.684], [3.663, 5.89, 10.211], [4.602, 9.122, 4.602], [0.198, 5.411, 0.437], [0.055, 2.96, 0.015], [8.503, 1.188, 3.81], [5.127, 8.313, 7.014], [7.069, 7.998, 5.281], [3.104, 2.618, 2.964], [5.89, 4.476, 9.847], [8.668, 10.052, 10.397], [0.737, 9.655, 2.467], [8.274, 1.571, 0.46], [10.624, 0.472, 0.393], [3.815, 1.717, 5.352], [9.863, 7.74, 0.001]], "P": [[0.948, 4.107, 0.026], [1.247, 8.271, 2.554], [9.182, 0.642, 10.555], [6.51, 6.628, 2.206], [4.938, 2.662, 5.54], [7.673, 4.075, 2.216]], "Si": [[5.828, 10.224, 1.463], [0.134, 3.511, 6.361], [0.403, 6.986, 0.009], [5.076, 8.459, 8.614], [3.124, 2.705, 1.372], [5.767, 8.921, 5.652], [6.991, 1.492, 3.462], [0.682, 7.383, 5.154], [10.77, 1.018, 8.145], [3.777, 9.337, 3.258], [2.436, 5.822, 9.182], [5.28, 5.919, 10.232], [6.925, 2.306, 7.738], [1.313, 0.679, 10.598], [0.642, 10.17, 5.984], [8.567, 4.846, 6.892]], "Ti": [[6.308, 2.944, 10.805], [8.434, 7.835, 6.421], [10.044, 0.101, 3.345], [2.273, 1.317, 4.098], [8.541, 8.712, 0.964], [2.876, 5.01, 6.066]]}}, "structure_relaxed_by_dft": {"cubic_cell_side_angstrom": 10.863, "positions_angstrom": {"B": [[3.085, 9.883, 9.659], [7.479, 10.615, 6.798], [5.226, 10.784, 9.871], [9.288, 4.102, 4.399]], "O": [[10.065, 7.239, 5.775], [10.588, 2.107, 7.019], [3.565, 8.692, 9.148], [3.902, 0.147, 9.578], [3.001, 10.752, 3.419], [1.368, 7.607, 1.212], [0.406, 7.445, 3.524], [10.215, 10.175, 4.971], [5.909, 9.841, 9.133], [9.008, 4.042, 3.013], [5.499, 2.521, 6.995], [6.234, 0.277, 2.795], [7.749, 1.037, 7.181], [7.958, 7.052, 1.935], [1.306, 6.984, 9.535], [6.487, 2.037, 9.281], [2.688, 8.184, 3.146], [1.346, 8.74, 5.782], [1.632, 0.544, 5.691], [5.634, 7.333, 3.134], [4.459, 9.544, 1.799], [5.696, 0.432, 0.207], [7.786, 3.659, 7.618], [8.052, 6.321, 7.344], [10.175, 4.678, 7.182], [1.899, 10.006, 10.311], [6.749, 5.128, 2.844], [6.399, 10.452, 5.96], [7.783, 4.211, 0.725], [4.458, 4.129, 5.444], [1.755, 6.186, 5.313], [2.383, 1.425, 0.721], [10.489, 3.626, 4.814], [0.549, 1.303, 3.36], [1.221, 1.301, 9.123], [4.642, 2.91, 0.768], [2.187, 4.014, 0.995], [1.632, 4.437, 9.503], [0.078, 10.406, 7.511], [6.147, 2.305, 4.658], [9.053, 9.773, 2.308], [5.741, 7.154, 9.254], [9.497, 1.131, 9.152], [6.766, 9.066, 0.975], [5.792, 6.312, 0.886], [6.933, 2.73, 2.368], [8.377, 4.642, 5.256], [1.733, 3.688, 6.371], [8.224, 9.514, 7.179], [3.029, 5.786, 7.724], [3.673, 5.938, 10.261], [4.641, 9.155, 4.592], [0.234, 5.431, 0.467], [0.056, 2.984, 0.011], [8.517, 1.207, 3.857], [5.172, 8.355, 7.014], [7.111, 8.036, 5.26], [3.107, 2.629, 2.984], [5.882, 4.502, 9.877], [8.732, 10.063, 10.458], [0.735, 9.698, 2.491], [8.334, 1.54, 0.488], [10.684, 0.464, 0.394], [3.806, 1.71, 5.37], [9.867, 7.726, 0.032]], "P": [[0.956, 4.122, 0.039], [1.257, 8.32, 2.561], [9.237, 0.623, 10.607], [6.524, 6.635, 2.218], [4.928, 2.651, 5.565], [7.694, 4.071, 2.21]], "Si": [[5.863, 10.27, 1.466], [0.116, 3.513, 6.38], [0.397, 7.008, 0.026], [5.109, 8.499, 8.617], [3.131, 2.708, 1.387], [5.809, 8.957, 5.645], [7.003, 1.5, 3.489], [0.68, 7.401, 5.162], [10.805, 1.016, 8.18], [3.804, 9.376, 3.255], [2.438, 5.854, 9.234], [5.294, 5.963, 10.259], [6.939, 2.305, 7.76], [1.337, 0.675, 10.629], [0.637, 10.207, 5.993], [8.572, 4.862, 6.896]], "Ti": [[6.294, 2.982, 10.82], [8.462, 7.858, 6.424], [10.053, 0.124, 3.365], [2.267, 1.315, 4.096], [8.565, 8.736, 0.993], [2.872, 5.025, 6.107]]}}, "run_times": ["melt and quench on the learned potential PET-MAD-S 1.6 (with VASP's single points, to correct its pressure), 6 runs (97 to 103 atoms): 5,817 to 14,635 s each on 4 vCPUs (AMD EPYC).", "r²SCAN+rVV10 relaxation in VASP, 6 runs (97 to 103 atoms): 268 to 4,377 s each on 16 vCPUs (AMD EPYC, Intel Xeon).", "r²SCAN response to a field in VASP, 4 runs (97 to 103 atoms): 906 to 2,804 s each on 16 vCPUs (AMD EPYC, Intel Xeon).", "r²SCAN response to a field in VASP (again, by damped steps, as the Born charges had missed their sum rule), 2 runs (103 atoms): 2,741 to 3,158 s each on 16 vCPUs (AMD EPYC).", "r²SCAN+rVV10 force constants in VASP, 4 runs (97 to 103 atoms): 552 to 4,215 s each on 16 vCPUs (AMD EPYC, Intel Xeon).", "r²SCAN+rVV10 elastic constants in VASP, 6 runs (97 to 103 atoms): 818 to 1,370 s each on 16 vCPUs (AMD EPYC, Intel Xeon).", "HSE06 levels in VASP, 4 runs (97 to 103 atoms): 169 to 237 s each on 16 vCPUs (AMD EPYC, Intel Xeon).", "r²SCAN optical spectrum in VASP, 4 runs (97 to 103 atoms): 699 to 851 s each on 16 vCPUs (AMD EPYC)."]}